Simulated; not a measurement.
{"film": "amorphous Ga₂O₃", "defect": "an added H₂ molecule", "series": "H₂ molecules in amorphous Ga₂O₃, from site to site", "method": "Plane-wave PAW DFT in our DFT code, at the one k-point (¼, ¼, ¼) and at the film's own fixed lattice. r²SCAN found the structures, with the middle of a smooth cutoff at 330 eV in the searches and then at 540 eV. HSE06, DD-PBE0 and HISS are single points at those structures, at 510 eV. DD-PBE0 has 1/ε∞ = 0.307 of exact exchange, by the film's calculated ε∞, and HISS is a double range-separated hybrid. An even number of electrons was relaxed without spin, and then tested for a lower magnetic state in r²SCAN, but in the hybrids only at saddles with a narrow gap. \"HSE06, relaxed\" is no single point, but has each structure converged again in HSE06. At each charge DFT relaxed starting structures about the site, and for a full shell that stayed there a learned potential proposed more. The lowest form at the site was taken, which needn't be the lowest in the cell. Where hops were searched, it then settled, step by step, into any lower minimum that it reaches with its electrons kept, either over less than 0.2 eV or, if that minimum is no hop away, by a way no higher than its lowest hop. Values are for the settled form unless they say otherwise. Only intact H₂ was searched, and a split pair may lie lower. Its turning is treated as a harmonic vibration, which is crude in a wide void. A formation energy has the Fermi level at the conduction edge, counts O from ½O₂ and H from ½H₂ at rest, and has Kumagai and Oba's correction for a charge's images. A level (q/q′) is the Fermi level at which those charges tie. Levels are counted from the same method's conduction edge in the perfect cell, with its atoms at rest, so a negative one is in the gap and a positive one in the band. That edge is at Γ, from a 2×2×2 mesh. Electrons that spread over more than a quarter of the atoms are the band's, and give no value. Atoms' shares and charges, lengths and harmonic wavenumbers are r²SCAN's. A free energy adds the ideal gas and three modes for each atom that comes or goes, and no other change in the film's vibrations or edges. To see whether the glass itself had relaxed, each full shell's form was undone, with any missing O put back in the best of up to 25 holes. A form one hop away wasn't, and may include such a gain. It's the end of one of the lowest few hops, and others may end lower. In, Ga and Zn count as bonded to O within 2.65, 2.35 and 2.5 Å, and to H within 2.45, 2.2 and 2.25. A bond to O is broken or made if it passes that by 0.15 Å on both sides. Coordinates are in Å from the O, the vacant site, the H or the middle of two H.", "film's_making": "The film is modelled by 8 cubic, periodic and stoichiometric cells of 180 atoms, with no surface and no hydrogen of their own. A learned potential cooled each from a melt, at 10 K/ps from 1,900 to 700 K, at no pressure. r²SCAN relaxed the cells to zero pressure, though a cube keeps a shear stress of about 1 GPa, and aged them: it put a vacancy (neutral, and +2) or a proton at each O, or a hydride beside each metal atom, relaxed, undid that and relaxed again, and kept any form that was over 0.04 eV lower with no O–O or metal–metal bond. A wider search can still find lower ones. A sputtered or ALD film isn't made so, and its structure may differ.", "known_errors": "At 34 sites r²SCAN's search was repeated with twice the effort and another seed. Of their 60 forms, 49 kept their energy within 0.05 eV. Seven came out lower, by up to 0.4 eV (about 30% of r²SCAN's gap), and four higher, by up to 0.75. Forms in five compositions were relaxed again in cells eight times as large, in r²SCAN at the lower cutoff and with no new search. Some bare vacancies then gave their electrons to the band, and fell by 0.4 to 1.5 eV (30% of r²SCAN's gap or more), so the small cell can hold forms that a film wouldn't. They were all three neutral ones whose filled level lay within 0.3 eV of the conduction edge, three of 13 from there to 0.7, and seven of nine at +1 within 0.6, but none of 13 deeper forms. With electrons kept at the defect, 39 levels moved by 0.05 eV (root mean square; 4% of that gap), and 81 formation energies by 0.06, but 20 others, in which more than five atoms move over 0.5 Å, by 0.18 (15%). At the same structures, 16 r²SCAN levels differed in VASP by 0.04 eV, and 40 formation energies by 0.07 (root mean squares; 3 and 5% of the gap). From each method's conduction edge, 29 levels lay on average 0.57 eV higher in r²SCAN than in the RPA with G₀W₀'s edge, and 0.40 higher in HSE06 (19 and 14% of G₀W₀'s gap). DD-PBE0's and HISS's differed from the RPA's by 2 and 5% of it (root mean squares), though their gaps are 17% wider.", "lab_check": "We found no measured energy of H₂ in such a film, so that is unchecked. In crystalline ZnO, r²SCAN's harmonic H–H stretch was 1.4% under the one that measured lines imply.", "cell": {"atoms": "Ga72 O108", "side_Å": 12.8, "film's_density_g/cm³": 5.26}, "site": "cell 7, site 178, an O that was chosen beside its cell's widest void", "cell's_gap_eV": {"r²SCAN": 2.29, "HSE06": 3.44, "DD-PBE0": 4.74, "HISS": 4.49, "HSE06, relaxed": 3.46}, "charges": [{"charge": "0", "starting_structures": "33, of which 1 went to another place or bonding", "hydrogen_is": "H₂", "hydrogen": [{"nearest_O_Å": 2.231, "other_H_Å": 0.743, "Bader_charge_e": 0.0}, {"nearest_O_Å": 2.212, "other_H_Å": 0.743, "Bader_charge_e": -0.02}], "from_the_chosen_site_Å": 2.48, "film's_change": {"furthest_move": "O by 0.14 Å"}, "atoms_within_3.5_Å_xyz": "H 0.05 -0.37 -0.04; H -0.05 0.37 0.04; O 0.22 -2.38 0.91; O -0.35 2.56 0.04; O -0.68 -1.79 -1.84; Ga -0.32 -1.41 2.31; O 2.12 0.89 1.57; O 0.45 1.20 -2.51; O -2.80 -0.40 -0.39; O -1.51 0.01 2.48; Ga 0.40 -0.64 -2.94; Ga 1.27 2.52 1.14; O 2.75 0.40 -1.29; Ga -2.92 0.18 1.31; Ga -0.78 2.56 -1.77; Ga 3.27 0.02 0.38", "H's_wavenumbers_cm⁻¹": [4375, 558, 531, 435, 354, 290], "formation_energy_eV": {"r²SCAN": 0.24, "HSE06": 0.34, "DD-PBE0": 0.32, "HISS": 0.29, "HSE06, relaxed": 0.34}, "to_add_for_a_free_energy_eV": {"for its H, against 0.05 bar of H₂": {"100 °C": 0.61, "250 °C": 0.82, "400 °C": 1.02}}}], "note_on_the_runs": "A run of rough relaxations has up to four, with the time of all and the steps of the longest.", "run_times": ["rough r²SCAN relaxations of a search, in our DFT code, 10 runs (180 to 182 atoms): 52 to 847 s each on 8 vCPUs (AMD EPYC).", "relaxations with a learned potential, and not DFT (182 atoms): 5 s on one shared H100.", "r²SCAN relaxation and single point, in our DFT code (182 atoms): 283 s on 8 vCPUs (AMD EPYC).", "single points in HSE06, DD-PBE0, HISS, with the search for lower states, in our DFT code, 2 runs (180 to 182 atoms): 40 to 50 s each on one H200.", "HSE06 relaxation and single point, in our DFT code, 2 runs (180 to 182 atoms): 19 to 22 s each on one H200.", "r²SCAN force constants by finite differences, in our DFT code (182 atoms): 438 s on 8 vCPUs (AMD EPYC).", "the molecule H₂ in each method, in our DFT code (2 atoms): 47 s on one H200.", "rough r²SCAN relaxations of a search, in our DFT code (180 atoms): 12 s on one H200.", "r²SCAN relaxation and single point, in our DFT code (180 atoms): 14 s on one H200.", "single points in r²SCAN, HSE06, DD-PBE0, HISS, with the search for lower states, in our DFT code (180 atoms): 116 s on one H200.", "single points in HSE06, with the search for lower states, in our DFT code (180 atoms): 36 s on one H200."]}